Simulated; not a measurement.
{"material": "amorphous Ge₀.₉La₀.₁O₁.₄₂N₀.₃₅ on Si₃Ge", "family": "amorphous insulators on silicon, germanium and other cubic channels", "design": {"channel": "Si3Ge", "host": "Ge", "guest": "La", "share": 0.1, "nitrogen": 0.2}, "what": "one cell of amorphous Ge₀.₉La₀.₁O₁.₄₂N₀.₃₅", "formula": "La4Ge36N14O57", "method": "Quenched from the melt with the learned potential PET-MAD, which also gave the vibrations, and relaxed with its cell in r²SCAN (our DFT code). The gap with vibrations is from one snapshot, so its difference from the gap at rest is noisy. A gap is at Γ. It passes over one filled level for every 20 anions, and up to as many empty ones that are spread over fewer than ten atoms. The optical permittivity is from r²SCAN in VASP.", "check_against_measurements": {"summary": "This method failed its check, against internal photoemission from one group on 12 channels and photoemission from seven groups on silicon. Between channels, a change in the insulator's conduction edge over the channel's valence edge was 0.68 eV off (root mean square), where 0.5 was allowed and predicting no change gives 0.70. A change of insulator was 0.69 eV off for electrons, against 0.64, and 0.87 for holes, against 0.92. Without silica, both were about twice as far off as predicting no change. Against internal photoemission, the conduction edges of insulators other than silica lay 0.5 eV too low on silicon, on average, and 0.5 eV too high on germanium. Barriers for holes were 0.7 eV too high on average, and Al₂O₃'s and HfO₂'s on silicon 0.9 to 2.3 eV too high. Nine of the alloy channels weren't compared, SiGe among them. The channel's gap, which the barrier for electrons subtracts, is unchecked, as are the density, the permittivity and the bonds.", "properties": {}}, "caveats": ["By our own rule, a cell is partly crystallised if its cations' strongest Bragg peak is over half a perfect crystal's. Glassy ones have 0.15 to 0.4 of it, and some lie between.", "The hybrid's gaps of these glasses can miss those of real films by about 2 eV either way. Silica's is 9.9 eV against a measured 8.9 (Afanas'ev and Stesmans, 2000)."], "quench_ps": 14.7, "partly_crystallised": false, "density_g_cm3": 4.259, "optical_permittivity_zz": 3.222, "gap_ev": {"r2scan": 2.902, "hse06": 3.886, "dielectric_dependent_pbe0": 5.183, "dielectric_dependent_pbe0_with_vibrations": 5.034}, "cations": {"Ge": {"anions_around": 4.056, "median_bond_angstrom": 1.775}, "La": {"anions_around": 6.75, "median_bond_angstrom": 2.591}}, "largest_force_left_ev_angstrom": 0.049, "structure_from_learned_potential": {"lattice_angstrom": [[11.86, 0.0, 0.0], [0.0, 11.86, 0.0], [0.0, 0.0, 11.86]], "sites_fractional": [["O", 0.8654, 0.15, 0.2196], ["O", 0.7021, 0.5834, 0.3808], ["O", 0.891, 0.2017, 0.5066], ["Ge", 0.9391, 0.3387, 0.5441], ["O", 0.4333, 0.5844, 0.7768], ["Ge", 0.0568, 0.9594, 0.6513], ["Ge", 0.9634, 0.7591, 0.8029], ["O", 0.3385, 0.8172, 0.4463], ["La", 0.6959, 0.9271, 0.2709], ["O", 0.0177, 0.7766, 0.1844], ["O", 0.7961, 0.8614, 0.8925], ["O", 0.9016, 0.6356, 0.5222], ["N", 0.3993, 0.9846, 0.9458], ["N", 0.3611, 0.3614, 0.8354], ["O", 0.5631, 0.4265, 0.6923], ["Ge", 0.954, 0.4544, 0.2006], ["Ge", 0.81, 0.9766, 0.7895], ["Ge", 0.9087, 0.0998, 0.0821], ["O", 0.9615, 0.8665, 0.5618], ["Ge", 0.4843, 0.8687, 0.9777], ["O", 0.6365, 0.272, 0.1373], ["Ge", 0.7653, 0.263, 0.2198], ["Ge", 0.7197, 0.949, 0.9855], ["Ge", 0.4215, 0.7105, 0.844], ["O", 0.8155, 0.6668, 0.1171], ["N", 0.9382, 0.5716, 0.3021], ["O", 0.7301, 0.3073, 0.8228], ["O", 0.5001, 0.4111, 0.4387], ["Ge", 0.3062, 0.296, 0.9631], ["O", 0.7286, 0.0161, 0.445], ["N", 0.5068, 0.944, 0.5782], ["O", 0.2146, 0.6179, 0.9888], ["Ge", 0.6285, 0.6782, 0.4655], ["O", 0.5274, 0.8167, 0.8398], ["N", 0.2643, 0.8056, 0.1818], ["O", 0.0942, 0.4788, 0.847], ["Ge", 0.8584, 0.763, 0.5831], ["N", 0.0037, 0.5198, 0.07], ["Ge", 0.3969, 0.4445, 0.3331], ["N", 0.243, 0.156, 0.9334], ["O", 0.6639, 0.1518, 0.5918], ["Ge", 0.2762, 0.6833, 0.4351], ["N", 0.4169, 0.7275, 0.0002], ["N", 0.4127, 0.2282, 0.052], ["O", 0.0352, 0.2555, 0.8801], ["Ge", 0.0932, 0.1191, 0.9019], ["Ge", 0.3124, 0.3124, 0.6955], ["Ge", 0.1379, 0.8123, 0.2639], ["Ge", 0.8993, 0.6103, 0.0048], ["O", 0.2518, 0.6467, 0.5772], ["O", 0.5735, 0.4682, 0.931], ["O", 0.8796, 0.1102, 0.7837], ["Ge", 0.4843, 0.471, 0.571], ["O", 0.2197, 0.3891, 0.0397], ["Ge", 0.1303, 0.4942, 0.9892], ["Ge", 0.1339, 0.3202, 0.3524], ["O", 0.9633, 0.9071, 0.7722], ["O", 0.7515, 0.9359, 0.6613], ["O", 0.102, 0.9402, 0.3291], ["O", 0.1666, 0.305, 0.687], ["O", 0.7153, 0.7677, 0.5434], ["O", 0.5321, 0.6135, 0.5574], ["O", 0.8034, 0.9822, 0.1035], ["O", 0.4871, 0.9706, 0.3232], ["Ge", 0.646, 0.0013, 0.5791], ["Ge", 0.3415, 0.0891, 0.0359], ["O", 0.3052, 0.0473, 0.1753], ["O", 0.2747, 0.3617, 0.355], ["N", 0.6911, 0.0525, 0.8771], ["O", 0.1188, 0.175, 0.3392], ["O", 0.3482, 0.4293, 0.609], ["La", 0.6547, 0.4938, 0.0993], ["O", 0.8148, 0.794, 0.3154], ["Ge", 0.2843, 0.7144, 0.0728], ["Ge", 0.4683, 0.8827, 0.4464], ["O", 0.6075, 0.8859, 0.0644], ["O", 0.0669, 0.3657, 0.2304], ["La", 0.3401, 0.0113, 0.74], ["O", 0.7013, 0.2334, 0.3531], ["O", 0.0849, 0.0622, 0.5454], ["O", 0.3076, 0.78, 0.7781], ["O", 0.2982, 0.0543, 0.4195], ["Ge", 0.0568, 0.3542, 0.7725], ["O", 0.1874, 0.8835, 0.6318], ["N", 0.4719, 0.4317, 0.2019], ["Ge", 0.7531, 0.1672, 0.4722], ["N", 0.0275, 0.0437, 0.0153], ["Ge", 0.8445, 0.5487, 0.4187], ["O", 0.8303, 0.2067, 0.0112], ["O", 0.0614, 0.374, 0.469], ["O", 0.4595, 0.1968, 0.2908], ["O", 0.3613, 0.5871, 0.365], ["O", 0.8496, 0.7067, 0.7248], ["Ge", 0.2052, 0.743, 0.6765], ["Ge", 0.3805, 0.0742, 0.2984], ["Ge", 0.9006, 0.7066, 0.2375], ["Ge", 0.4884, 0.2831, 0.1718], ["O", 0.9782, 0.716, 0.9398], ["Ge", 0.4822, 0.4502, 0.8223], ["O", 0.1278, 0.0445, 0.7686], ["O", 0.0807, 0.6986, 0.7356], ["O", 0.5639, 0.7815, 0.3805], ["O", 0.3668, 0.1805, 0.6704], ["O", 0.7947, 0.5413, 0.9319], ["La", 0.7665, 0.4717, 0.7518], ["Ge", 0.1479, 0.0514, 0.4125], ["O", 0.8245, 0.4191, 0.4859], ["N", 0.9371, 0.3827, 0.6868], ["Ge", 0.7783, 0.1831, 0.874], ["N", 0.8131, 0.4014, 0.1911], ["O", 0.1466, 0.709, 0.3729]]}, "structure_after_r2scan": {"lattice_angstrom": [[11.662, -0.117, 0.328], [-0.117, 11.995, -0.115], [0.328, -0.115, 11.937]], "sites_fractional": [["O", 0.8646, 0.1365, 0.2221], ["O", 0.7005, 0.574, 0.4094], ["O", 0.8894, 0.1969, 0.5042], ["Ge", 0.9401, 0.3292, 0.5515], ["O", 0.4105, 0.5855, 0.7733], ["Ge", 0.0576, 0.9584, 0.6466], ["Ge", 0.9348, 0.7901, 0.8258], ["O", 0.3359, 0.8072, 0.4445], ["La", 0.7039, 0.9184, 0.2735], ["O", 0.0119, 0.7639, 0.1951], ["O", 0.7929, 0.871, 0.8779], ["O", 0.895, 0.615, 0.5461], ["N", 0.4115, 0.9895, 0.9295], ["N", 0.3787, 0.356, 0.8297], ["O", 0.5726, 0.4452, 0.6774], ["Ge", 0.9587, 0.4505, 0.2022], ["Ge", 0.8021, 0.0028, 0.7806], ["Ge", 0.9175, 0.089, 0.0836], ["O", 0.9672, 0.8522, 0.564], ["Ge", 0.4878, 0.8716, 0.964], ["O", 0.6418, 0.2528, 0.1331], ["Ge", 0.7708, 0.2539, 0.2129], ["Ge", 0.7235, 0.9511, 0.9869], ["Ge", 0.4176, 0.7156, 0.8335], ["O", 0.8125, 0.6506, 0.132], ["N", 0.9338, 0.5604, 0.3125], ["O", 0.7268, 0.3284, 0.8796], ["O", 0.5026, 0.4201, 0.4304], ["Ge", 0.3169, 0.2971, 0.9598], ["O", 0.7235, 0.0233, 0.4394], ["N", 0.4975, 0.9486, 0.5729], ["O", 0.2144, 0.6237, 0.9766], ["Ge", 0.6312, 0.6847, 0.4782], ["O", 0.5352, 0.813, 0.8272], ["N", 0.2617, 0.7976, 0.1874], ["O", 0.0973, 0.4755, 0.8461], ["Ge", 0.863, 0.7507, 0.5947], ["N", 0.0131, 0.5264, 0.0758], ["Ge", 0.3987, 0.4433, 0.3291], ["N", 0.2515, 0.1581, 0.9307], ["O", 0.6509, 0.1631, 0.5836], ["Ge", 0.2639, 0.6776, 0.4413], ["N", 0.4092, 0.7381, 0.9874], ["N", 0.4177, 0.2297, 0.0489], ["O", 0.0414, 0.2546, 0.8857], ["Ge", 0.1018, 0.1202, 0.8967], ["Ge", 0.3224, 0.3089, 0.6934], ["Ge", 0.131, 0.8046, 0.2717], ["Ge", 0.9099, 0.6174, 0.0157], ["O", 0.2277, 0.6474, 0.5838], ["O", 0.5862, 0.5052, 0.8998], ["O", 0.8661, 0.1404, 0.7755], ["Ge", 0.4857, 0.4801, 0.563], ["O", 0.2301, 0.3966, 0.0326], ["Ge", 0.1375, 0.4952, 0.9843], ["Ge", 0.1355, 0.3145, 0.3494], ["O", 0.9483, 0.9309, 0.7619], ["O", 0.7368, 0.9587, 0.6608], ["O", 0.0895, 0.9368, 0.3256], ["O", 0.1739, 0.2976, 0.6904], ["O", 0.7172, 0.7636, 0.565], ["O", 0.5104, 0.6265, 0.5527], ["O", 0.8101, 0.9699, 0.1009], ["O", 0.4877, 0.9582, 0.3176], ["Ge", 0.6359, 0.0135, 0.5743], ["Ge", 0.351, 0.0896, 0.025], ["O", 0.3171, 0.0353, 0.1617], ["O", 0.2815, 0.3466, 0.3474], ["N", 0.6961, 0.0619, 0.8933], ["O", 0.1136, 0.1704, 0.3344], ["O", 0.3516, 0.4279, 0.6103], ["La", 0.6706, 0.4554, 0.064], ["O", 0.8072, 0.7812, 0.3316], ["Ge", 0.2772, 0.7194, 0.0674], ["Ge", 0.4645, 0.879, 0.4453], ["O", 0.6039, 0.8856, 0.0573], ["O", 0.0731, 0.3658, 0.2319], ["La", 0.3424, 0.0129, 0.7324], ["O", 0.7035, 0.2413, 0.3505], ["O", 0.0759, 0.0594, 0.5415], ["O", 0.3107, 0.7883, 0.7667], ["O", 0.291, 0.0443, 0.4068], ["Ge", 0.0597, 0.349, 0.7753], ["O", 0.1898, 0.8865, 0.6256], ["N", 0.4805, 0.4229, 0.1981], ["Ge", 0.7493, 0.1742, 0.4653], ["N", 0.0313, 0.0342, 0.0013], ["Ge", 0.8422, 0.5347, 0.4352], ["O", 0.8427, 0.1995, 0.0238], ["O", 0.0644, 0.368, 0.4711], ["O", 0.465, 0.1815, 0.284], ["O", 0.3422, 0.5774, 0.3647], ["O", 0.8471, 0.7087, 0.7384], ["Ge", 0.1946, 0.7518, 0.6834], ["Ge", 0.3833, 0.0595, 0.2873], ["Ge", 0.8924, 0.6912, 0.2518], ["Ge", 0.4904, 0.2749, 0.1725], ["O", 0.9583, 0.7439, 0.96], ["Ge", 0.4844, 0.4653, 0.809], ["O", 0.1328, 0.0471, 0.7627], ["O", 0.0704, 0.7373, 0.7661], ["O", 0.5751, 0.7846, 0.3905], ["O", 0.3761, 0.18, 0.6602], ["O", 0.8176, 0.5439, 0.9315], ["La", 0.7752, 0.4822, 0.7565], ["Ge", 0.1392, 0.0485, 0.4052], ["O", 0.8226, 0.4071, 0.5019], ["N", 0.9384, 0.3728, 0.6947], ["Ge", 0.7799, 0.1972, 0.8928], ["N", 0.8209, 0.3901, 0.1816], ["O", 0.1352, 0.7097, 0.3835]]}, "run_times": ["r²SCAN and HSE06 on the channel's crystal in our DFT code (8 atoms): 120 s on 16 vCPUs (Intel Xeon).", "melt, quench and vibrations of the glass with PET-MAD, 6 runs (111 atoms): 2,369 to 2,764 s each on 4 vCPUs (AMD EPYC).", "r²SCAN relaxation of the glass in our DFT code, 6 runs (111 atoms): 261 to 869 s each on 16 vCPUs (AMD EPYC, Intel Xeon).", "levels of the glass in our DFT code, once with HSE06 and twice with dielectric-dependent PBE0, 6 runs (111 atoms): 520 to 758 s each on 16 vCPUs (AMD EPYC, Intel Xeon).", "melt and quench of the insulator on the channel with PET-MAD, 10 runs (233 atoms): 593 to 1,568 s each on 16 vCPUs (AMD EPYC, Intel Xeon).", "r²SCAN relaxation of the stack in our DFT code, 10 runs (233 atoms): 239 to 787 s each on 16 vCPUs (AMD EPYC, Intel Xeon)."]}